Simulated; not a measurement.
{"formula": "Cu2PSe3", "space_group": "Imm2", "property": "Bader charges", "method": {"name": "r²SCAN, with Bader's analysis of the density", "program": "our DFT code", "known_error": "In our tests on over 100 crystals, our DFT code's and VASP's mean charges of an element differed by 0.01 e in the median, and by about 0.3 e at most, in perchlorates, where our DFT code's match a calculation with all the electrons."}, "notes": ["Sites are numbered by element in the order of the structure's list, and are given only where an element's atoms differ by 0.05 e or more.", "A Bader charge is not an oxidation state: in a salt it's usually smaller, and in an alloy it also counts how the atoms share the space.", "Our own script averages the atoms' charges, and gives any maximum of the density on a bond between two like atoms of a non-metal or metalloid to those atoms.", "Electrons between the atoms, as in an electride, count as an atom's unless the density has a maximum there."], "values": {"mean_charges_e": {"Cu": 0.44, "P": 0.36, "Se": -0.41}, "charges_of_unlike_sites_e": {"Se1": -0.31, "Se2": -0.46}, "mean_basin_volumes_Å3": {"Cu": 15.1, "P": 17.3, "Se": 25.3}}, "structure": {"cell": {"a": 4.315, "b": 11.357, "c": 5.032}, "sites": [["Cu", "4d", 0, 0.3358, 0], ["P", "2a", 0, 0, 0.0044], ["Se", "2b", 0, 0.5, 0.3044], ["Se", "4d", 0, 0.1611, 0.2729]], "relaxed_in": "r²SCAN", "starting_structure": "a calculated one from the Alexandria database"}, "ground_state": {"method": "r²SCAN", "program": "our DFT code", "energy_above_hull_meV_per_atom": 46, "magnetic_order": "none"}, "run_times": {"this_property": ["Our DFT code, r²SCAN single point with Bader charges (6 atoms, 768 k-points): 46 s on 4 vCPUs (AMD EPYC)."]}}